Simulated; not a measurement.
{"formula": "C10H10Cl4CuN2S", "space_group": "P-1", "property": "effective masses", "method": {"name": "r²SCAN+rVV10 without spin–orbit coupling or phonons, as the bare bands' conductivity masses, averaged over each edge's carriers at 300 K", "program": "The DFT code and BoltzTraP2 26.3.1"}, "notes": ["A carrier's mass is the harmonic mean over directions.", "The distance to the next band is the least at one k-point, among the states within 0.1 eV of the edge.", "The moments are held in their order, which a real crystal may have lost at 300 K. Another order, even of nearly the same energy, can halve or double a heavy mass.", "Values are capped at 50 mₑ. A heavier mass is only rough, and the interpolation's noise can make it far too light.", "Coordinates of k are in the reciprocal axes of the conventional cell.", "The remaining notes are on the crystal's structure and ground state.", "r²SCAN binds monovalent Cu in halides too weakly against divalent Cu and the metal, by 0.3 to 0.5 eV for each Cu atom in our tests against measurement. So it makes the real CuCl, CuBr and CuI unstable, and halides with less Cu too stable.", "Without a U, the gap in r²SCAN+rVV10 of a compound with moments on an open d shell can be several times too narrow.", "r²SCAN+rVV10 can choose the wrong magnetic order, or give one to a crystal that really has none."], "caution": "Some of these results are doubtful; see the notes after them.", "structure": {"cell": {"a": 8.053, "b": 9.167, "c": 9.452, "alpha": 91.68, "beta": 94.28, "gamma": 99.61}, "sites": [["N", "2i", 0.1698, 0.4093, 0.3349], ["N", "2i", 0.3044, 0.042, 0.6843], ["H", "2i", 0.0035, 0.4079, 0.1575], ["H", "2i", 0.0769, 0.4236, 0.3997], ["H", "2i", 0.132, 0.9335, 0.8139], ["H", "2i", 0.2146, 0.357, -0.0085], ["H", "2i", 0.2438, 0.9822, 0.5961], ["H", "2i", 0.2688, 0.0759, 0.0312], ["H", "2i", 0.3379, 0.4082, 0.5088], ["H", "2i", 0.3668, 0.6903, 0.2328], ["H", "2i", 0.4297, 0.6432, 0.6418], ["H", "2i", 0.4816, 0.1526, 0.5604], ["Cu", "2i", 0.0695, 0.7966, 0.3083], ["C", "2i", 0.1305, 0.3951, 0.1943], ["C", "2i", 0.2427, 0.018, 0.8111], ["C", "2i", 0.2495, 0.3671, 0.1047], ["C", "2i", 0.3199, 0.0994, 0.9299], ["C", "2i", 0.3237, 0.3984, 0.394], ["C", "2i", 0.4094, 0.3505, 0.1631], ["C", "2i", 0.4418, 0.1427, 0.6671], ["C", "2i", 0.4475, 0.3699, 0.31], ["C", "2i", 0.4608, 0.2078, 0.9151], ["C", "2i", 0.4769, 0.7719, 0.2183], ["S", "2i", 0.4277, 0.6867, 0.9384], ["Cl", "2i", 0.1003, 0.7972, 0.0753], ["Cl", "2i", 0.1563, 0.3862, 0.7124], ["Cl", "2i", 0.1831, 0.0353, 0.3509], ["Cl", "2i", 0.1762, 0.724, 0.5195]], "relaxed_in": "r²SCAN+rVV10", "starting_structure": "a measured one from the Crystallography Open Database"}, "values": {"electron_mass_mₑ": "over 50", "electron_masses_by_direction_mₑ": {"at 2° from [110]": 35, "at 2° from the normal to the ab plane": "over 50", "at 6° from [1−10]": "over 50"}, "electron_density_of_states_mass_mₑ": 15, "effective_density_of_conduction_states_at_300_K_per_cm3": 1.5e+21, "conduction_bottom_at": "zone-boundary point k = (−0.5, 0.5, 0.5)", "distance_to_the_next_conduction_band_of_its_spin_eV": 0.9, "hole_mass_mₑ": 42, "hole_masses_by_direction_mₑ": {"at 2° from [110]": 19, "at 2° from the normal to the ab plane": "over 50", "at 7° from [1−10]": "over 50"}, "hole_density_of_states_mass_mₑ": 14, "effective_density_of_valence_states_at_300_K_per_cm3": 1.3e+21, "valence_top_at": "zone-boundary point k = (0, 0.5, 0)", "distance_to_the_next_valence_band_of_its_spin_eV": 0.26}, "ground_state": {"method": "r²SCAN+rVV10", "program": "dft", "energy_above_hull_meV_per_atom": 201, "magnetic_order": "antiferromagnetic"}, "notes_on_the_results": {"notes": ["Electrons, whose edge lies at the zone-boundary point k = (−0.5, 0.5, 0.5): 35.0 mₑ at 2° from [110], 98 at 2° from the normal to the ab plane and 780 at 6° from [1−10], with a harmonic mean of 75. Their density-of-states mass, with all bands and valleys, is 15.2 mₑ. At the edge's own wavevector, the next band of its spin lies 1.02 eV higher. Among the states within 0.1 eV of the edge, that vertical distance falls to about 0.90 eV.", "Holes, whose edge lies at the zone-boundary point k = (0, 0.5, 0): 19.1 mₑ at 2° from [110], 58 at 2° from the normal to the ab plane and 820 at 7° from [1−10], with a harmonic mean of 42.4. Their density-of-states mass, with all bands and valleys, is 14.1 mₑ. At the edge's own wavevector, the next band of its spin lies 0.33 eV lower. Among the states within 0.1 eV of the edge, that vertical distance falls to about 0.26 eV.", "HSE06 puts the conduction bottom at zone-boundary point k = (0, 0, 0.5), so the electrons' masses may differ from these.", "HSE06 puts the valence top at zone-boundary point k = (0.5, 0, 0), so the holes' masses may differ from these.", "The gap of these bands, 1.30 eV, is well under HSE06's, 2.95, but HSE06 can overstate the gaps of such compounds, so either may be the nearer.", "The remaining notes are on the crystal's structure and ground state.", "Its volume ends 6% smaller than in the measured structure from which it began. The calculation leaves out thermal and zero-point expansion."], "on_the_method": {"known_error": "We have no test on magnets or on crystals of molecules or on bands as narrow as its electrons' and holes', whose masses depend strongly on the functional, and whose real carriers often hop as small polarons."}}, "run_times": {"this_property": ["r²SCAN+rVV10 single point with band energies, 5 runs (56 atoms, 60 k-points, spin-polarised): from 2.4 min (bands at 46 k-points) to 9.0 min (bands at 320 k-points) on 16 vCPUs (Intel Xeon), summing to 26 min.", "BoltzTraP2, band interpolation and Boltzmann transport (56 atoms, 8 bands, 46 irreducible k-points): 4 s on 4 vCPUs (AMD EPYC).", "Together these used 6.8 vCPU-hours."]}}